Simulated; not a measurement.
{"formula": "CeCuOTe", "space_group": "P2_1/m", "property": "a calculation that gave no result", "of": {"calculation": "the dielectric response"}, "method": {"name": "the dielectric response, for the crystal as relaxed in r²SCAN", "program": "dft"}, "notes": ["Perturbation theory here doesn't take r²SCAN with spin. So this calculation moves atoms for the vibrations and the Born charges, and takes the electronic permittivity from HSE06, or failing that from PBEsol. It also repeats the whole in PBEsol, for comparison.", "The remaining notes are on the crystal's structure and ground state.", "r²SCAN leaves the 4f electron of trivalent Ce at the Fermi level, which can make an insulator a metal. A partly filled 4f shell has several states in r²SCAN, and a calculation can end in one that is up to 0.1 eV per atom above the lowest.", "Beside the open 4f shell of trivalent Ce, Eu or Yb, the gap in r²SCAN usually opens at the 4f levels, and was 4 to 8 times too narrow in our tests on five oxides.", "r²SCAN can choose the wrong magnetic order, or give one to a crystal that really has none."], "caution": "The crystal's structure or ground state is in some doubt; see the notes after the results.", "structure": {"cell": {"a": 4.149, "b": 4.136, "c": 9.338, "beta": 91.48}, "sites": [["Ce", "2e", 0.2372, 0.25, 0.3752], ["Cu", "2e", 0.7878, 0.25, 0.0011], ["O", "2e", 0.7503, 0.25, 0.4983], ["Te", "2e", 0.2685, 0.25, 0.8245]], "relaxed_in": "r²SCAN", "starting_structure": "a calculated one from the Materials Project"}, "ground_state": {"method": "r²SCAN", "program": "dft", "energy_above_hull_meV_per_atom": 14, "magnetic_order": "ferromagnetic", "kind_of_order_is_decided_in_this_method": false}, "notes_on_the_results": {"notes": ["The electrons, or their response, did not reach self-consistency.", "The remaining notes are on the crystal's structure and ground state.", "The crystal's relaxation began in space group P4/nmm with 8 atoms in the primitive cell, and didn't keep that symmetry.", "The magnetic order is undecided, since an order that lay near or below parallel spins in rougher runs has no final run on this structure."]}, "run_times": {"this_calculation": ["r²SCAN finite-difference Γ-point phonons with their ground state, with its SCF unconverged, 2 runs (8 atoms, 252 k-points, spin-polarised): 2.4 to 3.6 min each on 16 vCPUs (Intel Xeon)."]}}